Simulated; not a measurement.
{"formula": "PtIrO4", "space_group": "I4_1md", "property": "Mössbauer parameters", "of": {"nucleus": "193Ir"}, "method": {"name": "r²SCAN", "program": "dft", "known_error": "These runs use the DFT code's usual PAW data, as the ground state did."}, "notes": ["The hyperfine field rests on the calculated magnetic order, leaves out its orbital and dipolar parts, which can be as large, and isn't given as a value. It has hardly been tested at this nucleus, and may be several times off.", "Spin–orbit coupling is left out, which can move the gradients at and beside Pt and Ir. In our tests it moved some heavy elements' by next to nothing, and Bi's in Bi₂Se₃ by over half.", "The gradients are those of the magnetic state, whose order, uneven filling of the orbitals or slight distortion can give a site a gradient or an asymmetry that the structure's symmetry forbids.", "The gradient at Ir depends on how its open d shell is filled, which spin–orbit coupling, left out here, can change. In our tests on four salts of Fe with nearly degenerate d orbitals, the splittings were mostly 1.6 to 3 times too large.", "A range runs over a site's atoms, which the magnetic state makes differ.", "The remaining notes are on the crystal's structure and ground state.", "r²SCAN can choose the wrong magnetic order, or give one to a crystal that really has none."], "caution": "The crystal's structure or ground state is in some doubt; see the notes after the results.", "values": {"sites": {"Ir": {"isomer_shift_mm_per_s": -0.96, "quadrupole_splitting_mm_per_s": {"from": 3.25, "to": 3.55}, "Vzz_1e21_V_per_m2": {"from": 19.6, "to": 21.3}, "asymmetry": 0.7, "Vzz_axis": "at right angles to c", "contact_hyperfine_field_T": null}}}, "structure": {"cell": {"a": 6.391, "c": 6.325}, "sites": [["Pt", "4a", 0, 0, 0], ["Ir", "4a", 0, 0, 0.4964], ["O", "8b", 0, 0.3052, 0.4996], ["O", "8b", 0, 0.3102, 0.9977]], "relaxed_in": "r²SCAN", "starting_structure": "a calculated one from the Alexandria database"}, "ground_state": {"method": "r²SCAN", "program": "dft", "energy_above_hull_meV_per_atom": 23, "magnetic_order": "antiferromagnetic"}, "notes_on_the_results": {"notes": ["The parameters are for atoms at rest. Velocities are for the γ ray of 73 keV. The splitting has the sign of eQVzz, for the ground level's tabulated quadrupole moment Q of +751 mb (Stone, IAEA, INDC(NDS)-0833, 2021).", "At Ir the calculation gives a contact hyperfine field of size 8.4 to 17.2 T.", "By Löwdin's projections in the DFT code, Ir's d orbitals hold 7.00 electrons, and dxy + dx²−y² − (dxz + dyz)/2 − dz² is −0.07, with z along the axis of Vzz. These counts move charge from anions to cations, so they compare only between sites with like neighbours, and to about 0.03 electron. A positive imbalance makes Vzz more positive, but uneven p orbitals, which aren't counted, often outweigh it.", "The isomer shift is against Ir metal, from the density at the nucleus by a straight line that is fitted to the measured shifts of 7 sites. So few sites make the known error itself unsure, and five of them are complex ions, which we calculated in salts of our own choice.", "The remaining notes are on the crystal's structure and ground state.", "In r²SCAN, a gap as narrow as this crystal's is often half the real one, or less."]}, "run_times": {"this_property": ["r²SCAN single point with electric field gradients (24 atoms, 768 k-points, spin-polarised): 4.4 min on 16 vCPUs (Intel Xeon).", "r²SCAN single point with electric field gradients on a coarser k-mesh as a check (24 atoms, 360 k-points, spin-polarised): 90 s on 16 vCPUs (Intel Xeon).", "r²SCAN single point (24 atoms, 384 k-points, spin-polarised): 2.0 min on 16 vCPUs (AMD EPYC).", "Together these used 2.1 vCPU-hours."]}}